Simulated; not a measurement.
{"formula": "Ba3ThSe7", "space_group": "Imm2", "property": "electronic permittivity and Born charges", "method": {"name": "HSE06 perturbation theory, with the ions held, on the structure from r²SCAN+rVV10", "program": "dft", "known_error": "In our tests of HSE06 on 19 crystals without moments, the electronic permittivity was typically 2% from the measured one, and at worst 35% too low."}, "notes": ["Those differ slightly, which adds to the error of any difference between the runs, and can by itself fail a check.", "The indices and the reflectance, at normal incidence, hold well below the gap and above the vibrations, and the polarisability is by Clausius and Mossotti's relation. A single permittivity is a mean over directions, and the single index and the reflectance follow from the mean electronic permittivity. The principal indices are listed lowest first, and the birefringence is their spread.", "Tensors have x along a and y in the plane of a and b, and a Born tensor is that of the atom at its site's listed position, with a row for each direction of the field. An element's sites are numbered in the structure's order.", "The structure's stability wasn't tested in HSE06.", "The values leave out spin–orbit coupling.", "The remaining notes are on the crystal's structure and ground state.", "The gap in r²SCAN+rVV10 is typically 20 to 30% too narrow, by our tests."], "caution": "Some of these results are doubtful; see the notes after them.", "values": {"electronic_permittivity": 5.68, "refractive_index": 2.38, "principal_refractive_indices": [2.358, 2.372, 2.422], "birefringence": 0.064, "reflectance_below_the_gap": 0.167, "electronic_polarisability_Å3_per_formula_unit": 50.4, "electronic_permittivity_tensor": [[5.86, 0, 0], [0, 5.63, 0], [0, 0, 5.56]], "born_charges_e": [{"site": "Ba1", "mean": 2.79, "tensor": [[3.01, 0, 0], [0, 2.67, 0], [0, 0, 2.69]]}, {"site": "Ba2", "mean": 2.57, "tensor": [[2.31, 0, 0], [0, 2.89, -0.12], [0, -0.19, 2.51]]}, {"site": "Th", "mean": 5.11, "tensor": [[5.29, 0, 0], [0, 5.08, 0], [0, 0, 4.97]]}, {"site": "Se1", "mean": -2.62, "tensor": [[-4.42, 0, 0], [0, -1.83, 0], [0, 0, -1.61]]}, {"site": "Se2", "mean": -1.27, "tensor": [[-0.8, 0, 0.6], [0, -1.2, 0], [0.73, 0, -1.8]]}, {"site": "Se3", "mean": -2.57, "tensor": [[-2.03, 0, 0], [0, -3.61, 0.49], [0, 0.37, -2.06]]}, {"site": "Se4", "mean": -1.38, "tensor": [[-1.42, 0, 0], [0, -1.04, -0.5], [0, -0.58, -1.66]]}]}, "structure": {"cell": {"a": 5.825, "b": 12.484, "c": 9.534}, "sites": [["Ba", "2a", 0, 0, 0], ["Ba", "4d", 0, 0.2605, 0.2917], ["Th", "2b", 0, 0.5, 0.9072], ["Se", "2a", 0, 0, 0.3493], ["Se", "4c", 0.2955, 0, 0.699], ["Se", "4d", 0, 0.2664, 0.9479], ["Se", "4d", 0, 0.4046, 0.6113]], "relaxed_in": "r²SCAN+rVV10", "starting_structure": "a calculated one from the Materials Project"}, "ground_state": {"method": "r²SCAN+rVV10", "program": "dft", "energy_above_hull_meV_per_atom": 0, "magnetic_order": "none"}, "notes_on_the_results": {"notes": ["The field's k-mesh was a little too coarse. So HSE06's response is corrected by two thirds of the change that r²SCAN shows from that mesh to a converged one, since HSE06's electronic permittivity changed by about that share in our tests. Uncorrected, the mean electronic permittivity is 5.59.", "Where the gap without exact exchange is narrow or closed, as it is here, HSE06's electronic permittivity can be far off."]}, "run_times": {"this_property": ["HSE06 single point (11 atoms, 24 k-points): 40 s on 16 vCPUs (Intel Xeon).", "HSE06 DFPT permittivity and Born charges with their ground state (11 atoms, 24 k-points): 26 min on 32 vCPUs (Intel Xeon).", "r²SCAN DFPT permittivity and Born charges with their ground state (11 atoms, 24 k-points): 97 s on 16 vCPUs (Intel Xeon).", "r²SCAN DFPT permittivity and Born charges with their ground state (11 atoms, 72 k-points, further k-points of its own for the field's response): 35 s on 16 vCPUs (AMD EPYC).", "Together these used 14 vCPU-hours."]}}